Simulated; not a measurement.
{"material": "Al₃Sc(111) on ReB₂(10−10) (rhenium diboride structure)", "family": "metal films on ceramics with which they would react", "design": {"metal": "Al3Sc(111)", "substrate": "ReB2(10-10)"}, "interface": "Al₃Sc(111) on ReB₂(10−10) (rhenium diboride structure)", "metal_structure": "L1₂", "model": "A clean film on a clean face, at 0 K. It is strained to a common cell with at least six of its atoms to a layer, and never to a smaller one or a multiple of that, even where the two lattices match, so it usually meets the face at many different sites. The work of adhesion is the work to part them, or twice the metal's surface energy if that is less. The contact angle follows from it by the Young–Dupré equation.", "method": "r²SCAN+rVV10 with PAW at 450 eV, in the DFT code. The learned potential PET-MAD searched for the face's reconstruction and the film's placing, and DFT relaxed the lowest that it found, with the ceramic's lower half held and the film's outer layers rigid. There is no dipole correction. Each material's crystal and surface energy, and an insulator's band edges, were calculated once beforehand, and aren't among this design's timed runs.", "check_against_measurements": {"summary": "This method failed its check. On 45 pairs that would react, changes in the work of adhesion were 1.3 J/m² from those of liquid drops, mostly read at second hand, where 0.45 was allowed and predicting none gives 0.94. Under half of the large changes had the right sign. The drops' works were divided by 0.78, for temperature. A real drop lies on the products of its reaction, while this film lies on the unreacted crystal. The angle was not scored, and the height and any barrier are unchecked.", "properties": {}}, "warnings": ["The film is perfectly ordered, and none of its elements is let gather at a face. Its contact angle is only formal."], "work_of_adhesion_J_per_m2": 3.0, "work_to_part_J_per_m2": 4.24, "work_to_part_before_sides_relax_J_per_m2": 4.59, "work_to_part_by_PET_MAD_J_per_m2": 3.81, "given_back_as_sides_relax_J_per_m2": {"film": 0.13, "ceramic": 0.23}, "contact_angle_degrees": 0, "metal_surface_energy_J_per_m2": 1.5, "ceramic_surface_energy_mean_of_both_faces_J_per_m2": 3.74, "first_layer_above_highest_ceramic_atom_angstrom": 1.92, "first_layer_to_nearest_ceramic_atom": {"Al–Re": {"least_angstrom": 2.56, "mean_angstrom": 2.68, "film_atoms": 9, "film_atoms_near_the_least": 9, "near_means_within_angstrom": 0.35}, "Al–B": {"least_angstrom": 2.29, "mean_angstrom": 2.42, "film_atoms": 9, "film_atoms_near_the_least": 8, "near_means_within_angstrom": 0.35}, "Sc–Re": {"least_angstrom": 2.78, "mean_angstrom": 2.84, "film_atoms": 3, "film_atoms_near_the_least": 3, "near_means_within_angstrom": 0.35}, "Sc–B": {"least_angstrom": 2.58, "mean_angstrom": 2.66, "film_atoms": 3, "film_atoms_near_the_least": 3, "near_means_within_angstrom": 0.35}}, "in_the_top_angstrom_of_a_cell_of_the_bare_face": "2 Re and 4 B", "area_angstrom2": 86.4, "film_principal_strains": [0.0044, -0.005], "angle_as_laid_between_film_shortest_in_plane_bond_and_face_shortest_repeat_degrees": 0.0, "k_mesh": [5, 2, 1], "crystals": ["ReB₂ is indexed in P63/mmc, with a = 2.897 Å, c = 7.457 Å, as DFT relaxed it. It started from the Crystallography Open Database's entry 2310090, which PET-MAD relaxed first.", "Al₃Sc is indexed in Pm-3m, with a = 4.079 Å, as DFT relaxed it. It started from the Materials Project's entry mp-2121, which PET-MAD relaxed first."], "structure_relaxed_by_PET_MAD": {"cell_angstrom": [[-5.794, 0.0, 0.0], [-2.897, -14.914, 0.0], [0.0, 0.0, 28.304]], "elements": ["Re", "Re", "Re", "Re", "B", "B", "B", "B", "B", "B", "B", "B", "Re", "Re", "Re", "Re", "B", "B", "B", "B", "B", "B", "B", "B", "Re", "Re", "Re", "Re", "B", "B", "B", "B", "B", "B", "B", "B", "Re", "Re", "Re", "Re", "B", "B", "B", "B", "B", "B", "B", "B", "Re", "Re", "Re", "Re", "B", "B", "B", "B", "B", "B", "B", "B", "Re", "Re", "Re", "Re", "B", "B", "B", "B", "B", "B", "B", "B", "Re", "Re", "Re", "Re", "B", "B", "B", "B", "B", "B", "B", "B", "Re", "Re", "Re", "Re", "B", "B", "B", "B", "B", "B", "B", "B", "Al", "Al", "Al", "Al", "Al", "Al", "Al", "Al", "Al", "Sc", "Sc", "Sc", "Al", "Al", "Al", "Al", "Al", "Al", "Al", "Al", "Al", "Sc", "Sc", "Sc", "Al", "Al", "Al", "Al", "Al", "Al", "Al", "Al", "Al", "Sc", "Sc", "Sc", "Al", "Al", "Al", "Al", "Al", "Al", "Al", "Al", "Al", "Sc", "Sc", "Sc"], "positions_angstrom": [[-5.793, -5.593, 5.502], [-2.896, -5.593, 5.502], [-5.793, -13.05, 5.502], [-2.896, -13.05, 5.502], [-5.793, -3.385, 5.5], [-2.896, -3.385, 5.5], [-5.793, -10.842, 5.5], [-2.896, -10.842, 5.5], [-5.793, -0.344, 5.502], [-2.896, -0.344, 5.502], [-5.793, -7.801, 5.502], [-2.896, -7.801, 5.502], [-4.345, -1.865, 6.213], [-1.448, -1.865, 6.213], [-4.345, -9.322, 6.213], [-7.242, -9.322, 6.213], [-4.345, -4.083, 6.113], [-1.447, -4.083, 6.113], [-4.345, -11.54, 6.113], [-7.242, -11.54, 6.113], [-4.345, -7.103, 6.113], [-1.447, -7.103, 6.113], [-4.345, -14.56, 6.113], [-7.242, -14.56, 6.113], [-4.346, -5.593, 7.865], [-1.448, -5.593, 7.865], [-4.346, -13.05, 7.865], [-7.243, -13.05, 7.865], [-4.346, -3.378, 7.872], [-1.448, -3.378, 7.872], [-4.346, -10.835, 7.872], [-7.243, -10.835, 7.872], [-4.346, -0.35, 7.872], [-1.448, -0.35, 7.872], [-4.346, -7.807, 7.872], [-7.243, -7.807, 7.872], [-5.794, -1.864, 8.704], [-2.897, -1.864, 8.704], [-5.794, -9.321, 8.704], [-2.897, -9.321, 8.704], [-5.794, -4.087, 8.704], [-2.897, -4.087, 8.704], [-5.794, -11.544, 8.704], [-2.897, -11.544, 8.704], [-5.794, -7.098, 8.704], [-2.897, -7.098, 8.704], [-5.794, -14.555, 8.704], [-2.897, -14.555, 8.704], [-5.792, -5.594, 10.41], [-2.896, -5.594, 10.41], [-5.793, -13.052, 10.388], [-2.895, -13.052, 10.388], [-5.793, -3.376, 10.392], [-2.899, -3.376, 10.392], [-5.796, -10.828, 10.376], [-2.896, -10.828, 10.376], [-5.793, -0.359, 10.377], [-2.898, -0.359, 10.377], [-5.795, -7.809, 10.39], [-2.895, -7.809, 10.39], [-4.345, -1.867, 11.229], [-1.448, -1.871, 11.219], [-4.345, -9.319, 11.216], [-7.242, -9.323, 11.225], [-4.346, -4.089, 11.243], [-1.448, -4.1, 11.235], [-4.346, -11.528, 11.204], [-7.243, -11.532, 11.21], [-4.346, -7.085, 11.234], [-1.448, -7.098, 11.245], [-4.346, -14.572, 11.204], [-7.243, -14.57, 11.212], [-4.343, -5.582, 12.973], [-1.446, -5.608, 12.97], [-4.344, -13.052, 12.843], [-7.242, -13.055, 12.85], [-4.345, -3.366, 12.929], [-1.448, -3.381, 12.887], [-4.345, -10.857, 12.888], [-7.242, -10.861, 12.909], [-4.346, -0.333, 12.913], [-1.448, -0.335, 12.883], [-4.344, -7.806, 12.883], [-7.242, -7.815, 12.931], [-5.804, -1.854, 13.632], [-2.886, -1.854, 13.632], [-5.786, -9.338, 13.615], [-2.9, -9.339, 13.614], [-5.812, -4.055, 13.739], [-2.881, -4.054, 13.738], [-5.786, -11.594, 13.756], [-2.908, -11.593, 13.757], [-5.773, -7.138, 13.753], [-2.918, -7.137, 13.756], [-5.777, -14.508, 13.752], [-2.916, -14.508, 13.751], [-13.036, -23.053, 15.542], [-10.139, -18.013, 15.512], [-10.136, -27.939, 15.483], [-8.704, -20.507, 15.47], [-11.596, -15.498, 15.85], [-11.554, -25.506, 15.856], [-11.579, -20.507, 15.471], [-8.674, -15.497, 15.851], [-14.513, -25.506, 15.857], [-10.142, -22.965, 15.724], [-13.038, -18.068, 15.739], [-13.035, -27.964, 15.682], [-10.134, -24.679, 18.084], [-13.031, -19.737, 18.034], [-10.135, -14.748, 18.067], [-11.603, -22.179, 18.046], [-8.701, -17.221, 18.096], [-14.498, -27.161, 18.077], [-8.67, -22.181, 18.045], [-11.573, -17.223, 18.096], [-11.57, -27.162, 18.078], [-13.033, -24.665, 18.152], [-10.136, -19.703, 17.964], [-7.24, -14.708, 18.13], [-10.137, -21.37, 20.449], [-13.034, -16.398, 20.449], [-13.034, -26.341, 20.449], [-14.483, -23.855, 20.449], [-11.586, -18.884, 20.449], [-11.586, -28.827, 20.449], [-11.586, -23.855, 20.449], [-8.688, -18.884, 20.449], [-14.483, -28.827, 20.449], [-13.034, -21.37, 20.449], [-10.137, -16.398, 20.449], [-10.137, -26.341, 20.449], [-13.034, -23.027, 22.804], [-10.137, -18.056, 22.804], [-10.137, -27.998, 22.804], [-8.688, -20.541, 22.804], [-11.586, -15.57, 22.804], [-11.586, -25.512, 22.804], [-11.586, -20.541, 22.804], [-8.688, -15.57, 22.804], [-14.483, -25.512, 22.804], [-10.137, -23.027, 22.804], [-13.034, -18.056, 22.804], [-13.034, -27.998, 22.804]]}, "structure_relaxed_by_DFT": {"cell_angstrom": [[-5.794, 0.0, 0.0], [-2.897, -14.914, 0.0], [0.0, 0.0, 28.304]], "elements": ["Re", "Re", "Re", "Re", "B", "B", "B", "B", "B", "B", "B", "B", "Re", "Re", "Re", "Re", "B", "B", "B", "B", "B", "B", "B", "B", "Re", "Re", "Re", "Re", "B", "B", "B", "B", "B", "B", "B", "B", "Re", "Re", "Re", "Re", "B", "B", "B", "B", "B", "B", "B", "B", "Re", "Re", "Re", "Re", "B", "B", "B", "B", "B", "B", "B", "B", "Re", "Re", "Re", "Re", "B", "B", "B", "B", "B", "B", "B", "B", "Re", "Re", "Re", "Re", "B", "B", "B", "B", "B", "B", "B", "B", "Re", "Re", "Re", "Re", "B", "B", "B", "B", "B", "B", "B", "B", "Al", "Al", "Al", "Al", "Al", "Al", "Al", "Al", "Al", "Sc", "Sc", "Sc", "Al", "Al", "Al", "Al", "Al", "Al", "Al", "Al", "Al", "Sc", "Sc", "Sc", "Al", "Al", "Al", "Al", "Al", "Al", "Al", "Al", "Al", "Sc", "Sc", "Sc", "Al", "Al", "Al", "Al", "Al", "Al", "Al", "Al", "Al", "Sc", "Sc", "Sc"], "positions_angstrom": [[-5.793, -5.593, 5.502], [-2.896, -5.593, 5.502], [-5.793, -13.05, 5.502], [-2.896, -13.05, 5.502], [-5.793, -3.385, 5.5], [-2.896, -3.385, 5.5], [-5.793, -10.842, 5.5], [-2.896, -10.842, 5.5], [-5.793, -0.344, 5.502], [-2.896, -0.344, 5.502], [-5.793, -7.801, 5.502], [-2.896, -7.801, 5.502], [-4.345, -1.865, 6.213], [-1.448, -1.865, 6.213], [-4.345, -9.322, 6.213], [-7.242, -9.322, 6.213], [-4.345, -4.083, 6.113], [-1.447, -4.083, 6.113], [-4.345, -11.54, 6.113], [-7.242, -11.54, 6.113], [-4.345, -7.103, 6.113], [-1.447, -7.103, 6.113], [-4.345, -14.56, 6.113], [-7.242, -14.56, 6.113], [-4.346, -5.593, 7.865], [-1.448, -5.593, 7.865], [-4.346, -13.05, 7.865], [-7.243, -13.05, 7.865], [-4.346, -3.378, 7.872], [-1.448, -3.378, 7.872], [-4.346, -10.835, 7.872], [-7.243, -10.835, 7.872], [-4.346, -0.35, 7.872], [-1.448, -0.35, 7.872], [-4.346, -7.807, 7.872], [-7.243, -7.807, 7.872], [-5.794, -1.864, 8.704], [-2.897, -1.864, 8.704], [-5.794, -9.321, 8.704], [-2.897, -9.321, 8.704], [-5.794, -4.087, 8.704], [-2.897, -4.087, 8.704], [-5.794, -11.544, 8.704], [-2.897, -11.544, 8.704], [-5.794, -7.098, 8.704], [-2.897, -7.098, 8.704], [-5.794, -14.555, 8.704], [-2.897, -14.555, 8.704], [-5.793, -5.593, 10.427], [-2.898, -5.593, 10.427], [-5.798, -13.05, 10.403], [-2.893, -13.05, 10.402], [-5.792, -3.376, 10.39], [-2.9, -3.376, 10.39], [-5.8, -10.828, 10.377], [-2.892, -10.828, 10.377], [-5.789, -0.359, 10.378], [-2.902, -0.359, 10.378], [-5.796, -7.809, 10.389], [-2.895, -7.809, 10.389], [-4.346, -1.862, 11.234], [-1.449, -1.871, 11.208], [-4.346, -9.313, 11.208], [-7.243, -9.324, 11.227], [-4.346, -4.085, 11.246], [-1.448, -4.093, 11.23], [-4.345, -11.528, 11.191], [-7.243, -11.544, 11.222], [-4.346, -7.09, 11.233], [-1.448, -7.103, 11.242], [-4.346, -14.572, 11.191], [-7.243, -14.559, 11.222], [-4.346, -5.574, 12.956], [-1.448, -5.611, 12.95], [-4.346, -13.049, 12.848], [-7.243, -13.055, 12.901], [-4.345, -3.36, 12.943], [-1.449, -3.388, 12.898], [-4.346, -10.855, 12.869], [-7.242, -10.86, 12.913], [-4.346, -0.333, 12.918], [-1.449, -0.332, 12.868], [-4.345, -7.797, 12.902], [-7.243, -7.821, 12.937], [-5.81, -1.836, 13.62], [-2.881, -1.836, 13.62], [-5.786, -9.351, 13.604], [-2.905, -9.352, 13.604], [-5.812, -4.062, 13.738], [-2.879, -4.063, 13.74], [-5.77, -11.556, 13.728], [-2.921, -11.554, 13.724], [-5.779, -7.13, 13.75], [-2.914, -7.13, 13.752], [-5.769, -14.54, 13.717], [-2.924, -14.54, 13.718], [-13.036, -23.096, 15.546], [-10.14, -17.974, 15.542], [-10.137, -27.957, 15.604], [-8.698, -20.514, 15.458], [-11.617, -15.503, 15.855], [-11.551, -25.502, 15.86], [-11.582, -20.514, 15.457], [-8.662, -15.504, 15.855], [-14.52, -25.504, 15.859], [-10.14, -22.925, 15.688], [-13.036, -18.11, 15.678], [-13.034, -27.966, 15.629], [-10.138, -24.648, 18.101], [-13.037, -19.705, 18.051], [-10.138, -14.73, 18.062], [-11.587, -22.152, 18.062], [-8.697, -17.21, 18.096], [-14.477, -27.146, 18.09], [-8.691, -22.151, 18.062], [-11.58, -17.21, 18.095], [-11.593, -27.146, 18.089], [-13.036, -24.625, 18.135], [-10.14, -19.681, 17.939], [-7.241, -14.69, 18.118], [-10.139, -21.342, 20.447], [-13.036, -16.371, 20.447], [-13.036, -26.314, 20.447], [-14.485, -23.828, 20.447], [-11.588, -18.856, 20.447], [-11.588, -28.799, 20.447], [-11.588, -23.828, 20.447], [-8.69, -18.856, 20.447], [-14.485, -28.799, 20.447], [-13.036, -21.342, 20.447], [-10.139, -16.371, 20.447], [-10.139, -26.314, 20.447], [-13.036, -22.999, 22.802], [-10.139, -18.028, 22.802], [-10.139, -27.971, 22.802], [-8.69, -20.514, 22.802], [-11.588, -15.542, 22.802], [-11.588, -25.485, 22.802], [-11.588, -20.514, 22.802], [-8.69, -15.542, 22.802], [-14.485, -25.485, 22.802], [-10.139, -22.999, 22.802], [-13.036, -18.028, 22.802], [-13.036, -27.971, 22.802]]}, "work_of_adhesion_is_capped": "The calculated work to part is larger than the metal's own work of cohesion, so the work of adhesion is the latter. The work to part is the interface's, and a margin of under about 0.1 J/m² doesn't settle which would break first.", "notes_on_the_results": {"warnings": ["By PET-MAD's energies of known phases, these two would react, by 0.05 eV an atom. This is their contact before any new phase has grown."]}, "run_times": ["search of a film's placings with PET-MAD (144 atoms): 131 s on 16 vCPUs (AMD EPYC).", "r²SCAN+rVV10 relaxation of a slab, 5 runs (48 to 144 atoms): 54 to 309 s each on 16 vCPUs (AMD EPYC, Intel Xeon)."]}